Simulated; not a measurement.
{"step": "N–H + H′₂ → N–H′ + HH′", "site": "a dangling bond on N, backed by two Ga and one Al", "place": "0.8 Å into the Al₀.₂₅Ga₀.₇₅N from interface 2, the N face, (000-1), of Al₀.₂₅Ga₀.₇₅N under SiO₂", "stack": "SiO₂ on the polar faces of Al₀.₂₅Ga₀.₇₅N", "series": ["the step X–H + H′₂ → X–H′ + HH′ (X is the site's own atom), at the dangling bonds in a stack of SiO₂ on the polar faces of Al₀.₂₅Ga₀.₇₅N"], "model": "The clean cell has 266 atoms and is 11.5 × 11.5 Å in the plane. It repeats 12 Å of Al₀.₂₅Ga₀.₇₅N and 13 Å of amorphous SiO₂, with no vacuum. In the plane the Al₀.₂₅Ga₀.₇₅N has r²SCAN's lattice constant of GaN (a = 3.184 Å). About a quarter of each plane's cations are Al, at random, but its band edges are an ordered alloy's. The film is one small, fully bonded network of about 2.3 g/cm³, which stands in for the glass. Interface 1 has nine Ga–O and three Al–O bonds to the film. Interface 2 has seven N–Si and four N–Ga bonds to the film, with four Ga atoms in the film beside it. Both faces' bonding was chosen by counting electrons, to fill every bond and to offset the crystal's polarisation. The cell has one threefold Al atom and three threefold O atoms. The cell began with the bonds of a model of SiO₂ on the polar faces of GaN. That is one of 48 networks that were annealed by switching bonds under a model of springs, with six H atoms on chosen sorts of site. The learned potential PET-MAD relaxed the lowest, and r²SCAN chose among eight for a low energy, a clean gap, a small field in the channel and a usual density. The cell was aged until 47 anneals and pushes with PET-MAD proposed nothing that r²SCAN put 0.01 eV lower. r²SCAN then relaxed its atoms and its period. A real interface has many local structures, and this is only one.", "method": "Plane-wave PAW DFT in our DFT code, with waves that fade out about a cutoff of 510 eV and end at 561, the one k-point (¼, ¼, ¼) and 0.01 eV of Gaussian smearing. A model of springs sketched routes for this step, with its possible partners and the sides from which they meet. PET-MAD and another learned potential followed those, and proposed 2 routes. The meta-GGA r²SCAN took a single point at each one's top, and relaxed the ends of each, with all atoms free in a fixed lattice. It ran a climbing-image nudged elastic band of five inner images on 2 of them, and the one with about the lowest top is given, with a preference for the named bonds and for low ends. The screened hybrid HSE06 then relaxed that route's ends and band again. The values in the double range-separated hybrid HISS are single points on HSE06's structures. The values in r²SCAN+rVV10 and the GGA RPBE are single points on r²SCAN's structures. The periodic images of each stage's fitted dipole are removed by this study's own model of layered dielectrics. Every functional's start, top and end were solved with a search for lower electronic states. This is one step at one site of one model, and another mechanism can be lower. The energies have no vibrations, tunnelling or temperature.", "known_errors": "Against 10 measured activation energies of H₂'s reaction with dangling bonds and of the H's loss, with zero-point terms, HSE06 was 0.35 eV off on average (16% of their size). That missed our marks, but beat predicting no change between like cases. The others' mean misses were: HISS 0.36 eV (17%), r²SCAN 0.39 eV (18%). At the Si and Ge of a channel, its barriers counted from H₂ in the gas were on average 0.33 eV too low (21%), and its energies to free an H atom 0.48 eV too high (18%). Some of the measured barriers count from H₂ dissolved in the oxide, which could move that first error by 0.1 eV (6%) either way. Those are all in Si, SiGe, SiC or SiO₂, and no other material's, passivant's or step's energy was checked. In 162 cases drawn at random, a wider search from another seed found a top over 0.1 eV lower in r²SCAN for 11, by up to 1.05 eV (65% of its barrier). In 124 cases, VASP's r²SCAN barrier on the same structures differed by 0.01 eV on average (0.9%).", "conventions": "The reaction energy is the end's less the start's. Each is this route's own local minimum, with the reactants or the products side by side, and their lowest form can lie well under it. Atoms keep their numbers in the clean stack, but for added ones and the site's own H, which follow those, and z runs across the layers. Each near atom is given in one periodic image, so a bond may cross the cell's edge. An IAO charge is an atom's charge in our DFT code's intrinsic atomic orbitals.", "bonds_in_HSE06": {"broken": ["N2–H267", "H268–H269"], "formed": ["N2–H268", "H267–H269"]}, "barrier_eV": {"HSE06": 2.23, "HISS": 2.38, "r²SCAN": 2.17, "r²SCAN+rVV10": 2.14, "RPBE": 2.33}, "reverse_barrier_eV": {"HSE06": 2.23, "HISS": 2.38, "r²SCAN": 2.17, "r²SCAN+rVV10": 2.14, "RPBE": 2.33}, "reaction_energy_eV": {"HSE06": 0.0, "HISS": 0.0, "r²SCAN": 0.0, "r²SCAN+rVV10": 0.0, "RPBE": 0.0}, "eV over the neutral passivated site alone and H₂ in the gas": {"start": {"HSE06": 0.01, "HISS": 0.0, "r²SCAN": -0.03, "r²SCAN+rVV10": -0.12, "RPBE": 0.11}, "top": {"HSE06": 2.25, "HISS": 2.37, "r²SCAN": 2.14, "r²SCAN+rVV10": 2.03, "RPBE": 2.44}, "end": {"HSE06": 0.01, "HISS": 0.0, "r²SCAN": -0.03, "r²SCAN+rVV10": -0.12, "RPBE": 0.11}}, "agreement_of_the_functionals": {"spread_of_the_barrier": "0.24 eV, or 11% of HSE06's barrier", "all_give_the_reaction_energy_one_sign": true}, "paths": {"HSE06": {"distance_along_it_angstrom": [0.0, 3.08, 5.69, 8.68, 11.35, 12.38, 14.06], "uncorrected_energy_eV": [0.0, 0.19, 2.23, 1.5, 1.39, 1.38, 0.0], "lengths_angstrom": {"N2–H267": [1.02, 1.02, 1.54, 3.81, 5.57, 5.21, 5.37], "N2–H268": [5.37, 4.21, 2.52, 3.05, 2.43, 2.46, 1.02], "H267–H269": [5.07, 2.95, 0.88, 0.75, 0.75, 0.74, 0.74], "H268–H269": [0.74, 0.74, 0.99, 1.74, 3.54, 3.68, 5.07]}}, "r²SCAN": {"distance_along_it_angstrom": [0.0, 3.17, 5.77, 7.83, 9.73, 11.9, 13.52], "uncorrected_energy_eV": [0.0, 0.18, 2.17, 1.56, 1.47, 1.36, 0.0], "lengths_angstrom": {"N2–H267": [1.03, 1.03, 1.55, 3.15, 4.23, 5.3, 5.4], "N2–H268": [5.4, 4.2, 2.55, 2.97, 2.68, 2.43, 1.03], "H267–H269": [5.11, 2.93, 0.88, 0.75, 0.74, 0.74, 0.74], "H268–H269": [0.74, 0.74, 1.0, 1.42, 2.35, 3.98, 5.12]}}}, "hydrogen's_vibrations_in_r²SCAN": {"moving_atoms_with_all_others_held": ["H267", "H268", "H269"], "harmonic_modes_per_cm": {"start": [108, 156, 199, 242, 297, 929, 1034, 3259, 4405], "top": ["1014i", 405, 971, 1146, 1192, 1361, 1387, 1657, 2731], "end": [105, 157, 185, 239, 285, 929, 1034, 3258, 4410]}, "zero_point_energy_to_add_eV": {"barrier": {"H": 0.014, "D": 0.01}, "reverse_barrier": {"H": 0.015, "D": 0.011}, "reaction_energy": {"H": -0.002, "D": -0.001}}}, "rates": {"about": "Estimates as (kT/h) exp(−barrier/kT), with any zero-point term above, and with no entropy or tunnelling. They are for atoms that already lie as at that end, so the supply of a reactant isn't in them. A barrier under 0.15 eV has none, nor has a path with no top between its ends, or an end that is held or that lies over a dip. The isotope ratio is from the harmonic partition functions of the modes above. An error of 0.1 eV is a factor of 18 at 125 °C, and of 6 at 400 °C.", "forward at 125 °C": {"log10_per_second": {"HSE06": -15.5, "HISS": -17.4, "r²SCAN": -14.7, "r²SCAN+rVV10": -14.3, "RPBE": -16.8}, "spread_in_decades": 3.1, "rate_over_that_with_D_for_every_moving_H": 2.4}, "forward at 400 °C": {"log10_per_second": {"HSE06": -3.7, "HISS": -4.8, "r²SCAN": -3.2, "r²SCAN+rVV10": -3.0, "RPBE": -4.4}, "spread_in_decades": 1.8, "rate_over_that_with_D_for_every_moving_H": 2.3}, "reverse at 125 °C": {"log10_per_second": {"HSE06": -15.5, "HISS": -17.4, "r²SCAN": -14.7, "r²SCAN+rVV10": -14.4, "RPBE": -16.8}, "spread_in_decades": 3.0, "rate_over_that_with_D_for_every_moving_H": 2.4}, "reverse at 400 °C": {"log10_per_second": {"HSE06": -3.7, "HISS": -4.8, "r²SCAN": -3.2, "r²SCAN+rVV10": -3.0, "RPBE": -4.4}, "spread_in_decades": 1.8, "rate_over_that_with_D_for_every_moving_H": 2.3}}, "electrons_in_HSE06": {"gap of Al₀.₂₅Ga₀.₇₅N, eV": 3.72, "start": {"iao_charges": {"H267": 0.33, "H268": 0.0, "H269": 0.0, "N2": -0.88}}, "top": {"iao_charges": {"H267": 0.17, "H268": 0.29, "H269": -0.01, "N2": -0.96}, "localised orbitals over the valence edge of Al₀.₂₅Ga₀.₇₅N": [{"eV": 0.36, "spin": "both", "filling": 1.0, "largest_shares": {"N2": 0.35, "H269": 0.12, "H267": 0.06, "N43": 0.05}}]}, "end": {"iao_charges": {"H267": 0.0, "H268": 0.33, "H269": 0.0, "N2": -0.88}}}, "ends_in_HSE06": {"start": [{"atom": "H267", "bonds_angstrom": {"N2": 1.024}}, {"atom": "H268", "bonds_angstrom": {"H269": 0.744}}, {"atom": "H269", "bonds_angstrom": {"H268": 0.744}}, {"atom": "N2", "bonds_angstrom": {"H267": 1.024, "Al16": 1.893, "Ga18": 1.934, "Ga28": 1.946}, "bond_angles_degrees": [106.1, 106.4, 107.9, 111.0, 111.9, 113.1]}], "end": [{"atom": "H267", "bonds_angstrom": {"H269": 0.744}}, {"atom": "H268", "bonds_angstrom": {"N2": 1.024}}, {"atom": "H269", "bonds_angstrom": {"H267": 0.744}}, {"atom": "N2", "bonds_angstrom": {"H268": 1.024, "Al16": 1.893, "Ga18": 1.934, "Ga28": 1.946}, "bond_angles_degrees": [106.1, 106.4, 107.9, 111.0, 111.9, 113.1]}]}, "near_atoms_in_HSE06_angstrom": {"start": {"H269": [-2.04, 0.45, -3.25], "H267": [-0.16, -0.13, 1.42], "H268": [-2.13, 0.56, -2.52], "O162": [0.67, 1.82, 0.01], "O167": [-0.54, -2.01, 0.18], "N2": [-0.18, -0.11, 2.45], "O163": [-2.1, 1.41, -0.04], "Ga161": [-0.89, 2.69, 0.35], "Si205": [0.63, -2.94, 0.71], "Ga165": [-2.29, -2.29, 0.55], "Ga18": [1.57, 0.47, 3.02], "Ga28": [-1.54, 1.19, 2.93], "Al16": [-0.63, -1.85, 3.05], "O252": [0.02, -1.72, -3.39], "N3": [-1.06, 2.94, 2.31], "N1": [0.66, -3.09, 2.46], "N9": [-2.33, -2.37, 2.53], "O258": [-0.27, 2.65, -4.37], "N33": [1.59, 0.5, 4.95], "N43": [-1.53, 1.19, 4.88], "N31": [-0.59, -1.86, 4.91], "Ga47": [-0.19, -0.06, 5.53], "O220": [-2.95, 0.16, -5.78]}, "top, those over 0.1 Å from the start": {"H269": [0.0, 0.0, 0.0], "H267": [-0.1, -0.1, 0.87], "H268": [-0.28, -0.95, 0.02], "O162": [0.67, 1.99, -0.1], "O167": [-0.58, -2.12, 0.05]}, "end, those over 0.1 Å from the start": {"H267": [-2.12, 0.55, -2.52], "H268": [-0.16, -0.13, 1.42]}}, "other_routes_in_r²SCAN": ["Its top lies 0.04 eV under the given one's, and in it O167–H268 also forms and N2–H268 doesn't change as named."], "run_times": ["r²SCAN relaxation in our DFT code (266 atoms): 43 s on 16 vCPUs (AMD EPYC).", "r²SCAN single point with a search for lower states in our DFT code, 4 runs (266 to 268 atoms): 146 to 206 s each on 16 vCPUs (AMD EPYC).", "sketches of the reaction's routes from a model of springs: 4 s on 2 vCPUs (AMD EPYC).", "searches for saddles and their ends with a learned potential, and not DFT (268 atoms): 55 s on one shared H100.", "r²SCAN single point in our DFT code, 2 runs (268 atoms): 69 to 143 s each on 16 vCPUs (Intel Xeon).", "r²SCAN relaxation of a reaction's end in our DFT code, 4 runs (268 atoms): 97 to 237 s each on 16 vCPUs (AMD EPYC, AMD EPYC 9755, Intel Xeon).", "search of the reaction's routes with the learned potential PET-MAD (268 atoms): 869 s on 16 vCPUs (Intel Xeon).", "r²SCAN elastic band in our DFT code, 2 runs (268 atoms): 2,215 to 2,703 s each on 16 vCPUs (AMD EPYC 9755).", "HSE06 relaxation in our DFT code (266 atoms): 25 s on one H100.", "HSE06 single point with a search for lower states in our DFT code (266 atoms): 35 s on one H200.", "HSE06 relaxation of a reaction's end in our DFT code, 2 runs (268 atoms): 434 to 601 s each on 16 vCPUs (AMD EPYC).", "HSE06 elastic band in our DFT code (268 atoms): 3,947 s on 32 vCPUs (AMD EPYC).", "HSE06 single point with a search for lower states in our DFT code, 3 runs (268 atoms): 36 to 38 s each on one H100.", "HISS single point with a search for lower states in our DFT code, 4 runs (266 to 268 atoms): 53 to 73 s each on one H100.", "RPBE single point with a search for lower states in our DFT code, 4 runs (266 to 268 atoms): 140 to 387 s each on 16 vCPUs (AMD EPYC, Intel Xeon).", "r²SCAN+rVV10 single point with a search for lower states in our DFT code, 4 runs (266 to 268 atoms): 143 to 457 s each on 16 vCPUs (AMD EPYC, Intel Xeon).", "r²SCAN displacements of hydrogen in our DFT code, 3 runs (268 atoms): 561 to 899 s each on 16 vCPUs (AMD EPYC, Intel Xeon)."]}